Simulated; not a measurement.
{"formula": "KCoZnH6", "space_group": "P312", "property": "electric field gradients and quadrupole couplings", "method": {"name": "r²SCAN", "program": "dft", "known_error": "In our tests on 74 crystals, 83 quadrupole couplings of various elements lay typically 10% from the measured ones, and within 25% four times in five, though small ones can be far off."}, "notes": ["The gradients are for atoms at rest. Vzz is the tensor's principal value of largest size. A coupling is the size of eQVzz/h, for the isotope's tabulated quadrupole moment Q (Stone, IAEA, INDC(NDS)-0833, 2021).", "Our tests had no ²H.", "The remaining notes are on the crystal's structure and ground state.", "The gap in r²SCAN is typically 20 to 30% too narrow, by our tests."], "structure": {"cell": {"a": 4.441, "c": 5.615}, "sites": [["K", "1a", 0, 0, 0], ["Co", "1d", "1/3", "2/3", 0.5], ["Zn", "1f", "2/3", "1/3", 0.5], ["H", "6l", 0.0515, 0.4004, 0.3339]], "relaxed_in": "r²SCAN", "starting_structure": "a calculated one from the Alexandria database"}, "values": {"sites": {"K": {"Vzz_1e21_V_per_m2": -2.51, "asymmetry": 0.0, "isotope": "39K", "quadrupole_coupling_size_MHz": 3.66, "highest_NQR_line_MHz": 1.83}, "Co": {"Vzz_1e21_V_per_m2": 2.48, "asymmetry": 0.0, "Vzz_axis": "along c", "isotope": "59Co", "quadrupole_coupling_size_MHz": 25.1, "highest_NQR_line_MHz": 5.39}, "Zn": {"Vzz_1e21_V_per_m2": 9.79, "asymmetry": 0.0, "isotope": "67Zn", "quadrupole_coupling_size_MHz": 28.9, "highest_NQR_line_MHz": 8.66}, "H": {"Vzz_1e21_V_per_m2": 1.05, "asymmetry": 0.53, "isotope": "2H", "quadrupole_coupling_size_MHz": 0.072, "highest_NQR_line_MHz": 0.064}}}, "ground_state": {"method": "r²SCAN", "program": "dft", "energy_above_hull_meV_per_atom": 0, "magnetic_order": "none"}, "notes_on_the_results": {"notes": ["By Löwdin's projections, Co's d orbitals hold 7.99 electrons, and dxy + dx²−y² − (dxz + dyz)/2 − dz² is +0.09, with z along the axis of Vzz. These counts move charge from anions to cations, so they compare only between sites with like neighbours, and to about 0.03 electron. A positive imbalance makes Vzz more positive, but uneven p orbitals, which aren't counted, often outweigh it."]}, "run_times": {"this_property": ["r²SCAN single point with electric field gradients (9 atoms, 567 k-points): 22 s on 4 vCPUs (Intel Xeon).", "r²SCAN single point (9 atoms, 567 k-points): 23 s on 4 vCPUs (Intel Xeon).", "Together these used 3.0 vCPU-minutes."]}}